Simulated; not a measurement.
{"formula": "Y4SnGeC", "space_group": "Cmcm", "property": "relaxed structure and formation energy", "method": {"name": "r²SCAN", "program": "dft", "known_error": "On alloys and other crystals with few anions or none in our tests, it missed measured formation enthalpies by 0.05 eV per atom and volumes by 1.5% on average. Its competing phases and elements may have used any of our builds. Put on one zero, their energies agreed within 0.13 meV per atom in nine of ten, but about one magnetic run in fifty ended in another state."}, "notes": ["A learned potential took the relaxation's first steps, and DFT finished it. No distortion of lower symmetry was looked for, except any that an order of spins or orbitals brings, so the crystal may be unstable against one.", "The values with spin–orbit coupling rest on a further run, with no atom moved. All the others leave it out.", "The hull is built from a list of measured and predicted phases of these elements, in the same method. Most of those were relaxed by a learned potential and then loosely by DFT, which in a few left the potential's cell as it was.", "In our tests the cohesive energies of 22 transition metals missed by 0.4 eV per atom on average, and a compound carries its elements' errors in proportion.", "The states at the Fermi level are averaged over about 0.1 eV.", "A label such as Y1 counts that element's sites, in the structure's order.", "Our list of phases has no other structure of this formula, so none was compared.", "r²SCAN puts grey tin, the reference for Sn, about 0.1 eV per atom too far below white tin, the metal (against the real difference in Mehl et al., arXiv:2010.07168). So a metal's formation energy can be about 0.1 eV too high for each Sn atom, as our fit to measured intermetallics also finds, with a wide scatter. That changes its energy above the hull only where elemental Sn is a competing phase."], "values": {"formation_energy_eV_per_atom": -0.807, "energy_above_hull_meV_per_atom": 48, "cohesive_energy_eV_per_atom": 5.27, "band_gap_eV": 0.0, "states_at_fermi_level_per_eV_per_atom": 0.07, "unenhanced_sommerfeld_coefficient_mJ_per_K2_per_mol_of_atoms": 0.17, "density_g_per_cm3": 5.31, "volume_Å3_per_atom": 24.99, "magnetic_order": "none", "formation_energy_with_spin_orbit_eV_per_atom": -0.808, "band_gap_with_spin_orbit_eV": 0.0, "states_at_fermi_level_with_spin_orbit_per_eV_per_atom": 0.07, "dimensions_of_bonding": 3, "is_polar": false, "nearest_neighbours_Å": {"Y–C": 2.37, "Y–Ge": 3.06, "Y–Sn": 3.08}, "neighbours": {"Y1": "1 C at 2.59 Å, 3 Ge (1 at 3.06 and 2 at 3.39 Å), 2 Sn at 3.37 Å and 4 Y at 3.53 Å", "Y2": "1 C at 2.52 Å, 3 Sn (1 at 3.08 and 2 at 3.37 Å), 2 Ge at 3.37 Å and 4 Y at 3.44 Å", "Y3": "2 C at 2.37 Å (180° apart), 2 Ge at 3.18 Å, 2 Sn at 3.24 Å and 8 Y (4 at 3.35, 2 at 3.44 and 2 at 3.53 Å)", "Sn": "9 Y (1 at 3.08, 4 at 3.24 and 4 at 3.37 Å)", "Ge": "9 Y at 3.06 to 3.39 Å", "C": "6 Y (4 at 2.37, 1 at 2.52 and 1 at 2.59 Å) [CY₆ octahedron]"}, "lowest_mixture_of_other_formulas": [{"formula": "Y10Sn4C3", "space_group": "I4/mmm", "share_of_atoms": 0.567, "formation_energy_eV_per_atom": -0.805, "structure_is_from": "Alexandria"}, {"formula": "Y4Ge3", "space_group": "I-43d", "share_of_atoms": 0.333, "formation_energy_eV_per_atom": -1.013, "structure_is_by_analogy": true}, {"formula": "Y4C7", "space_group": "P2_1/c", "share_of_atoms": 0.052, "formation_energy_eV_per_atom": -0.451, "structure_is_from": "the Materials Project"}, {"formula": "Y3SnC", "space_group": "Pm-3m", "share_of_atoms": 0.048, "formation_energy_eV_per_atom": -0.78, "structure_is_from": "the Materials Project"}], "energy_above_that_mixture_meV_per_atom": 48}, "structure": {"cell": {"a": 6.699, "b": 15.576, "c": 6.706}, "sites": [["Y", "4c", 0, 0.0824, 0.25], ["Y", "4c", 0, 0.4104, 0.25], ["Y", "8d", 0.25, 0.25, 0], ["Sn", "4c", 0, 0.6084, 0.25], ["Ge", "4c", 0, 0.8861, 0.25], ["C", "4c", 0, 0.2488, 0.25]], "relaxed_in": "r²SCAN", "before_relaxation": {"source": "a calculated one from the Alexandria database", "space_group": "Cmcm", "cell": {"a": 6.722, "b": 15.615, "c": 6.723}, "sites": [["Y", "4c", 0, 0.0826, 0.25], ["Y", "4c", 0, 0.4101, 0.25], ["Y", "8d", 0.25, 0.25, 0], ["Sn", "4c", 0, 0.6084, 0.25], ["Ge", "4c", 0, 0.886, 0.25], ["C", "4c", 0, 0.2483, 0.25]]}}, "notes_on_the_results": {"notes": ["The formation energy is relative to hcp Y (ferromagnetic in r²SCAN, unlike the real metal; the moments lower that metal by about 40 meV per Y atom), grey Sn, diamond Ge and graphite.", "No lower state came from starting with parallel spins.", "It has no gap, as the valence and conduction bands overlap, by at least 0.39 eV.", "With spin–orbit coupling it has no gap, as the valence and conduction bands overlap by at least 0.35 eV. Without it there is none, as they overlap by at least 0.39 eV. The two overlaps come from different k-points, so a change in them needn't all be the coupling's."]}, "run_times": {"relaxation_and_ground_state": ["The learned potential PET-MAD, first guess at the structure, which DFT may not use (14 atoms): 20 s on 4 vCPUs (Intel Xeon).", "r²SCAN single point, 2 runs (14 atoms): 12 s (120 k-points, light settings) and 22 s (36 k-points, spin-polarised) on 4 vCPUs (Intel Xeon).", "r²SCAN single point, 3 runs (14 atoms): from 9 s (120 k-points, spin-polarised, light settings) to 13 s (288 k-points) on 16 vCPUs (AMD EPYC), summing to 31 s.", "r²SCAN relaxation (14 atoms, 120 k-points, 5 steps): 10 s on 16 vCPUs (AMD EPYC).", "r²SCAN single point with band energies, 3 runs (14 atoms, 144 k-points): from 9 s (bands at 32 k-points) to 27 s (bands at 385 k-points) on 16 vCPUs (AMD EPYC), summing to 52 s.", "r²SCAN single point with band energies (14 atoms, 144 k-points, bands at 8 k-points): 17 s on 4 vCPUs (Intel Xeon).", "r²SCAN single point with density of states (14 atoms, 75 k-points, 600-point k-mesh for the density of states): 14 s on 16 vCPUs (AMD EPYC).", "r²SCAN+SOC single point with density of states (14 atoms, 75 k-points, 600-point k-mesh for the density of states): 42 s on 16 vCPUs (AMD EPYC).", "r²SCAN+SOC single point with band energies (14 atoms, 75 k-points, bands at 12 k-points): 15 s on 16 vCPUs (AMD EPYC).", "Together these used 48 vCPU-minutes."]}}